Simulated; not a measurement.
{"formula": "Ba6Nb2O11", "space_group": "P1", "property": "Seebeck coefficient against doping and temperature", "of": {"carriers": "holes"}, "method": {"name": "Boltzmann equation at a constant relaxation time, on r²SCAN's bands with spin–orbit coupling", "program": "The DFT code and BoltzTraP2 26.3.1", "known_error": "In our only tests with gaps over 1 eV in r²SCAN, on three oxides and TiCoSb, whose gaps reach 2.2 eV, it fell short of all 14 measured coefficients, typically by a third. Our checks add no k-points between the lines that a note describes, so a value can occasionally be off by several times what they show, above all where many bands cross near an edge, as in a supercell."}, "notes": ["Each mass is that of one parabolic band with as many holes and the same conductivity or Seebeck coefficient.", "While one sign of carrier conducts, the coefficient depends on how the relaxation time changes with energy, and not on its length. The second set of values has scattering in proportion to the density of states, which in doped crystals missed measurements by more, nearly always falling short, and sometimes had the wrong sign.", "Doping only moves the Fermi level in the static crystal's bands, which is crude at 10²¹ per cm³. Phonon drag and polarons are left out, and whether the crystal can be so doped or so heated isn't calculated.", "The remaining notes are on the crystal's structure and ground state.", "In a wide-gap oxide of Ti, V, Nb, Ta, Mo or W, the gap in r²SCAN is typically 0 to 15% below the measured edge of absorption, by our tests."], "caution": "Some of these results are doubtful; see the notes after them.", "values": {"net_doping_per_cm3": [1e+18, 1e+19, 1e+20, 1e+21], "seebeck_coefficient_microvolt_per_K": {"300 K": [752, 553, 354, 147], "600 K": [772, 573, 374, 168], "900 K": [798, 599, 401, 199]}, "seebeck_coefficient_with_scattering_by_density_of_states_microvolt_per_K": {"300 K": [763, 565, 366, 168], "600 K": [787, 588, 389, 185], "900 K": [804, 606, 407, 204]}, "seebeck_coefficient_by_axis_microvolt_per_K": {"best conducting": {"300 K": [742, 544, 345, 137], "600 K": [763, 565, 366, 159], "900 K": [789, 590, 392, 190]}, "second": {"300 K": [767, 568, 369, 162], "600 K": [780, 582, 383, 176], "900 K": [802, 604, 405, 203]}, "third": {"300 K": [null, null, null, null], "600 K": [null, null, null, null], "900 K": [null, null, null, null]}}, "conductivity_over_relaxation_time_1e18_per_ohm_m_s": {"300 K": [0.0025, 0.025, 0.25, 2.2], "600 K": [0.0015, 0.015, 0.15, 1.3], "900 K": [0.00099, 0.0099, 0.098, 0.88]}, "conductivity_over_relaxation_time_by_axis_1e18_per_ohm_m_s": {"best conducting": {"300 K": [0.0047, 0.047, 0.47, 4.0], "600 K": [0.0026, 0.026, 0.26, 2.2], "900 K": [0.0016, 0.016, 0.16, 1.4]}, "second": {"300 K": [0.0028, 0.028, 0.28, 2.6], "600 K": [0.0018, 0.018, 0.18, 1.6], "900 K": [0.0013, 0.013, 0.12, 1.1]}, "third": {"300 K": [null, null, null, null], "600 K": [null, null, null, null], "900 K": [null, null, null, null]}}, "fermi_level_below_the_valence_band_top_eV": {"300 K": [-0.19, -0.13, -0.07, 0.0], "600 K": [-0.41, -0.29, -0.17, -0.04], "900 K": [-0.65, -0.47, -0.29, -0.1]}, "conductivity_mass_in_electron_masses": {"300 K": [11, 11, 11, 13], "600 K": [19, 19, 19, 22], "900 K": [28, 29, 29, 32]}, "seebeck_mass_in_electron_masses": {"300 K": [7.4, 7.4, 7.2, 5.9], "600 K": [4.3, 4.3, 4.2, 3.6], "900 K": [3.5, 3.5, 3.5, 3.2]}, "highest_power_factor_over_relaxation_time_1e10_W_per_m_K2_s": {"300 K": 5.3, "600 K": 3.9, "900 K": 3.5}, "doping_at_that_power_factor_per_cm3": {"300 K": 6e+20, "600 K": 7e+20, "900 K": 1e+21}, "seebeck_coefficient_at_that_power_factor_microvolt_per_K": {"300 K": 201, "600 K": 204, "900 K": 199}, "gap_of_these_bands_eV": 3.91}, "structure": {"cell": {"a": 6.188, "b": 6.196, "c": 20.402, "alpha": 91.09, "beta": 97.44, "gamma": 119.54}, "sites": [["Ba", "1a", 0, 0, 0], ["Ba", "1a", 0.0391, 0.4949, 0.6838], ["Ba", "1a", 0.1097, 0.0774, 0.1837], ["Ba", "1a", 0.1797, 0.0384, 0.3732], ["Ba", "1a", 0.2681, 0.6294, 0.8735], ["Ba", "1a", 0.3885, 0.1807, 0.7159], ["Ba", "1a", 0.4752, 0.7615, 0.2161], ["Ba", "1a", 0.5282, 0.7223, 0.4058], ["Ba", "1a", 0.6174, 0.2939, 0.9053], ["Ba", "1a", 0.659, 0.8078, 0.5894], ["Ba", "1a", 0.7249, 0.3666, 0.0888], ["Ba", "1a", 0.9385, 0.4379, 0.5006], ["Nb", "1a", 0.2952, 0.1173, 0.5447], ["Nb", "1a", 0.3641, 0.6821, 0.0447], ["Nb", "1a", 0.7561, 0.3992, 0.2947], ["Nb", "1a", 0.8281, 0.8347, 0.7946], ["O", "1a", 0.0058, 0.5313, 0.3712], ["O", "1a", 0.0275, 0.4567, 0.9885], ["O", "1a", 0.1259, 0.8378, 0.6024], ["O", "1a", 0.1973, 0.9927, 0.8256], ["O", "1a", 0.1991, 0.7991, 0.1048], ["O", "1a", 0.2346, 0.3456, 0.6014], ["O", "1a", 0.3136, 0.4092, 0.1038], ["O", "1a", 0.3648, 0.8955, 0.4895], ["O", "1a", 0.4165, 0.9578, 0.9868], ["O", "1a", 0.4411, 0.4004, 0.2946], ["O", "1a", 0.4591, 0.6219, 0.7634], ["O", "1a", 0.4641, 0.387, 0.4854], ["O", "1a", 0.5226, 0.5571, 0.985], ["O", "1a", 0.5734, 0.0609, 0.3259], ["O", "1a", 0.6245, 0.2343, 0.6042], ["O", "1a", 0.7032, 0.9018, 0.0988], ["O", "1a", 0.7678, 0.9583, 0.8715], ["O", "1a", 0.8066, 0.2653, 0.2181], ["O", "1a", 0.8288, 0.5202, 0.7948], ["O", "1a", 0.8851, 0.738, 0.2636], ["O", "1a", 0.8872, 0.01, 0.7181], ["O", "1a", 0.9589, -0.0014, 0.4858]], "relaxed_in": "r²SCAN", "starting_structure": "a guess, made by putting other elements into another crystal's structure, and relaxing or resizing it with learned potentials"}, "ground_state": {"method": "r²SCAN", "program": "dft", "energy_above_hull_meV_per_atom": 0, "magnetic_order": "none"}, "notes_on_the_results": {"notes": ["The holes are so heavy that they may hop rather than move in bands, which the calculation assumes.", "The bands have a gap of 3.91 eV, against a gap of 3.91 eV without spin–orbit coupling.", "The sums count the calculated bands' states within 1.2 eV of the band edges, with BoltzTraP2's limit on the Fermi function's argument (fd._FD_XMAX) set to 60. For the second set, our script finds the mean squared velocity at each energy in bins of 0.005 meV, on up to eight randomly shifted k-meshes.", "BoltzTraP2 interpolated the bands from 884 k-points that symmetry leaves distinct, and misses further points near the edges by about 1 meV. The crystal's lattice planes lie up to 20.1 Å apart, so each k-point near a band edge was put on a line of 16 across the zone, at right angles to those planes. As a check, the sums were repeated with lines of half as many, and with a Fourier series that is smoother from one line to the next, each time with other random shifts. That changes the given tables of Seebeck coefficients and conductivities by 3% or less, with a coefficient's size taken as at least 86 μV/K and at most 500. Any that it changes by over 5%, or doesn't give, is null, as is an axis's coefficient wherever its conductivity is. So is any mass or power factor that rests on one, or itself changes by over 10%, or whose best doping isn't settled.", "The values without an axis are for grains of all orientations side by side. In so low a symmetry the axes are the conductivity's principal ones, which are found anew at each doping and temperature. It can conduct under 5% as well along the third as it does at best, so the coefficient there is of little use.", "The highest power factor is sought among the dopings of 10¹⁷ to 10²¹ per cm³ that give the coefficient the carriers' own sign, and leave the Fermi level within 0.5 eV of the gap. At 900 K it is still rising at one of those limits."]}, "run_times": {"this_property": ["r²SCAN+SOC single point with band energies, 2 runs (38 atoms, 16 k-points): 3.0 min (bands at 88 k-points) and 3.9 min (bands at 32 k-points) on 16 vCPUs.", "r²SCAN+SOC single point with band energies, 7 runs (38 atoms, 16 k-points): from 5.2 min to 14 min (both of those: bands at 115 k-points) on 16 vCPUs (Intel Xeon), summing to 68 min.", "BoltzTraP2, band interpolation and Boltzmann transport, 3 runs (38 atoms, 86 bands): from 1.9 min (444 irreducible k-points) to 4.7 min (884 irreducible k-points) on 4 vCPUs (AMD EPYC), summing to 11 min.", "Together these used 21 vCPU-hours."]}}